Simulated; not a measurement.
{"material": "GaN with Be on 16.7% of the cation sites and Zr on 16.7% of the cation sites, stress-free", "series": ["GaN with 8 X on cation sites and 8 Zr on cation sites, in a cell of 48 formula units, stress-free: the element X changes", "GaN with 8 Be on cation sites and 8 X on cation sites, in a cell of 48 formula units, stress-free: the element X changes", "GaN with n Be on cation sites and n Zr on cation sites, in a cell of 48 formula units, stress-free: the number n changes"], "method": "Plane-wave PAW DFT in our DFT code, with static nuclei, in a neutral periodic cell of 48 formula units, Ga32Be8Zr8N48. Structures were searched with the learned potential PET-MAD, which also proposed the steps, and relaxed on r²SCAN+rVV10's forces at the k-point (¼, ¼, ¼). Values in r²SCAN, PBEsol and LDA are each relaxed again in that functional, on its own lattice, and HSE06's are single points on the r²SCAN+rVV10 structures. Energies, gaps and charges are taken on four k-points that include Γ, after a search for lower electronic states, which also tries spin in the main method, and in the others if the gap is narrow. A gap is between the last filled and the first empty level there, a defect's included. The smooth cutoff is centred at 570 eV, or 510 eV in HSE06. The cell's size and c/a are free, and it keeps its hexagonal shape. The cations are in one fixed quasi-random arrangement. Coordinations are Hoppe's effective ones, with their weighted bond lengths. The dopants' and vacancies' sites aren't searched again in the reversed state, so it can differ in energy. Uniform reversal is a climbing elastic band on which the columns of atoms along c are held in step. The atoms are otherwise free. A barrier is its top over the starting state. That top wasn't tested for a second unstable direction, so a lower way may lie beside it. The polarisation is half the charge that a reversal moves along c, by Berry phases. Those phases, and the images' and the reversed state's energies, are at (¼, ¼, ¼). The steepest slope is the field along c at which the band's own path would run downhill throughout. Nothing is relaxed in a field, so it only estimates the intrinsic coercive field. Real films switch by nuclei and moving walls, at lower fields. The free path holds no atoms, and its barrier depends on the cell's size. It was searched with PET-MAD, on which its way between the saddles rests. The other methods have only the saddle that is highest in the main one.", "known_errors": ["The checks against measurements give mean differences, for r²SCAN+rVV10 unless another method is named. Our marks were set beforehand. A value's is in brackets, and changes between compositions or stresses have to be within 50% of their size, with 80% going the right way.", "The polarisation, against the remanent one of AlScN, AlBN, AlYN, AlGdN, GaScN and ZnMgO films: 7% off on 15 values (mark 10%); the changes are 37% off; 6 of 6 go the right way. This met our marks.", "The steepest slope of a uniform reversal's energy against its polarisation, in stress-free cells, against alloy films' coercive fields: 4.0 times as large on 9 values (mark 50%). This missed our marks. In clamped AlScN it's 6 times. Films switch by nuclei and moving walls.", "That slope's relative changes, against those of coercive fields: the changes are 39% off; 12 of 14 go the right way. This met our marks.", "Barriers have no measured values. Other dopants weren't checked, nor the effects of vacancies.", "VASP's r²SCAN+rVV10 differs by 1% on 6 barriers (of 228 meV per formula unit on average).", "In undoped crystals, on 24 barriers (of 409 meV per formula unit on average), the differences from the RPA are 3% for r²SCAN+rVV10, 4% for r²SCAN, 8% for PBEsol, 4% for LDA and 2% for HSE06.", "The free path is searched twice, the second time harder, and the lower sound one is kept. ", "Our DFT code warns that the Berry phases' mesh is coarse, but 2×2×4 k-points changed 7 polarisations by 0.2% at most.", "Another quasi-random arrangement of the dopants changed 12 uniform barriers by 4% on average, and 19 meV per formula unit at most."], "starting_state": {"r²SCAN+rVV10": {"a_A": 3.207, "c_A": 5.08, "c_over_a": 1.584, "mean_u": 0.3843, "least_and_most_buckling_of_a_column_A": [0.38, 0.78], "volume_per_cation_site_A3": 22.63, "by_element": {"Ga": {"coordination": 4.0, "bond_A": 1.949, "bader_charge_e": 1.64}, "Be": {"coordination": 3.8, "bond_A": 1.815, "bader_charge_e": 1.73}, "Zr": {"coordination": 4.0, "bond_A": 2.064, "bader_charge_e": 2.3}, "N": {"coordination": 3.9, "bond_A": 1.939, "bader_charge_e": -1.76}}}, "gap_eV": {"r²SCAN+rVV10": 2.49, "HSE06": 3.26}}, "uniform_reversal": {"by the layered hexagonal structure": {"motion": "Each buckled layer flattens, and buckles the other way.", "barrier_meV_per_formula_unit": {"r²SCAN+rVV10": 291.8, "r²SCAN": 294.0, "PBEsol": 273.7, "LDA": 284.6, "HSE06": 287.8}, "polarisation_uC_per_cm2": {"r²SCAN+rVV10": 123.4, "r²SCAN": 123.1, "PBEsol": 123.0, "LDA": 124.9}, "steepest_slope_as_a_field_there_and_back_MV_per_cm": {"r²SCAN+rVV10": [25.5, 24.8], "r²SCAN": [25.7, 24.9], "PBEsol": [23.9, 23.3], "LDA": [25.3, 24.5]}, "reversed_state's_energy_meV_per_formula_unit": {"r²SCAN+rVV10": -0.8, "r²SCAN": -0.8, "PBEsol": -0.4, "LDA": -0.6}, "r²SCAN+rVV10": {"anions'_mean_travel_against_the_cations_A": 1.181, "effective_charge_of_an_anion_over_that_travel_e": -2.95, "images": {"charge_switched_uC_per_cm2": [0.0, 7.1, 19.7, 38.7, 62.8, 91.3, 122.5, 155.3, 185.2, 209.6, 228.2, 240.0, 246.7], "energy_meV_per_formula_unit": [0.0, 11.8, 49.6, 116.2, 197.4, 265.6, 291.6, 263.6, 192.1, 111.6, 48.4, 11.7, -0.8], "largest_force_left_eV_per_A": 0.04}}, "top": {"r²SCAN+rVV10": {"a_A": 3.299, "c_A": 4.772, "c_over_a": 1.447, "mean_u": 0.5001, "least_and_most_buckling_of_a_column_A": [-0.03, 0.02], "volume_per_cation_site_A3": 22.49, "by_element": {"Ga": {"coordination": 3.5, "bond_A": 1.94, "bader_charge_e": 1.67}, "Be": {"coordination": 3.0, "bond_A": 1.758, "bader_charge_e": 1.74}, "Zr": {"coordination": 4.2, "bond_A": 2.084, "bader_charge_e": 2.31}, "N": {"coordination": 3.3, "bond_A": 1.916, "bader_charge_e": -1.79}}}, "gap_eV": {"r²SCAN+rVV10": 1.49, "HSE06": 2.24}}}}, "lowest_free_path_found": {"search": "PET-MAD relaxed 10 paths, towards 1 reversed state. The one that was kept, by its r²SCAN+rVV10 top, began as the route by the layered hexagonal structure, taken by single columns. It has 19 high summits in PET-MAD, of which r²SCAN+rVV10 refined 1.", "barrier_meV_per_formula_unit": {"r²SCAN+rVV10": 76.1, "r²SCAN": 72.3, "PBEsol": 71.6, "LDA": 75.5, "HSE06": 68.7}, "r²SCAN+rVV10": {"barrier_eV_per_cell": 3.65, "barrier_over_the_lowest_uniform_one": 0.26, "columns_at_the_top": {"under a fifth of the way": 9, "on their way": 2, "over four fifths of the way": 13}}, "top": {"r²SCAN+rVV10": {"a_A": 3.221, "c_A": 5.116, "c_over_a": 1.588, "mean_u": 0.5228, "least_and_most_buckling_of_a_column_A": [-0.8, 0.71], "volume_per_cation_site_A3": 22.98, "by_element": {"Ga": {"coordination": 3.8, "bond_A": 1.943, "bader_charge_e": 1.65}, "Be": {"coordination": 3.7, "bond_A": 1.791, "bader_charge_e": 1.73}, "Zr": {"coordination": 4.1, "bond_A": 2.078, "bader_charge_e": 2.31}, "N": {"coordination": 3.8, "bond_A": 1.932, "bader_charge_e": -1.77}}}, "gap_eV": {"r²SCAN+rVV10": 2.29, "HSE06": 3.06}}}, "changes": {"from": "GaN, stress-free", "the barrier to uniform reversal by the layered hexagonal structure, in meV per formula unit": {"r²SCAN+rVV10": -198.4, "r²SCAN": -201.4, "PBEsol": -194.4, "LDA": -202.4, "HSE06": -201.9, "methods_agree_on_the_sign": "yes"}, "the barrier on the lowest free path found, in meV per formula unit": {"r²SCAN+rVV10": -50.1, "r²SCAN": -47.7, "PBEsol": -46.9, "LDA": -51.1, "HSE06": -47.7, "methods_agree_on_the_sign": "yes"}, "the polarisation that reverses by the layered hexagonal structure, in μC/cm²": {"r²SCAN+rVV10": -10.8, "r²SCAN": -10.4, "PBEsol": -10.7, "LDA": -11.7, "methods_agree_on_the_sign": "yes"}}, "r²SCAN+rVV10_structure_at_the_top_by_the_layered_hexagonal_structure": {"cell_A": [[9.896, 0.0, 0.0], [0.0, 11.427, 0.0], [0.0, 0.0, 9.545]], "fractional_positions": {"Ga": "0.9932 0.0003 0.9644; 0.1740 0.2417 0.9613; 0.0072 0.1682 0.2146; 0.9952 0.0020 0.4762; 0.1689 0.2392 0.4829; 0.0046 0.1671 0.7271; 0.1747 0.4092 0.7243; 0.0031 0.6676 0.2209; 0.1691 0.9296 0.2182; 0.0000 0.4952 0.4760; 0.9943 0.6665 0.7194; 0.1744 0.9382 0.7229; 0.3261 0.1652 0.2319; 0.4914 0.4063 0.2168; 0.4970 0.2412 0.4768; 0.3421 0.4998 0.9559; 0.5070 0.7621 0.9498; 0.4924 0.9306 0.2060; 0.5011 0.7647 0.4916; 0.4943 0.9268 0.7329; 0.8263 0.2370 0.9584; 0.6638 0.1546 0.2277; 0.6614 0.9934 0.4763; 0.8312 0.2441 0.4864; 0.6568 0.1634 0.7135; 0.8259 0.4146 0.7204; 0.6623 0.5059 0.9551; 0.8327 0.9204 0.2013; 0.6625 0.5002 0.4898; 0.8301 0.7539 0.4794; 0.6616 0.6666 0.7236; 0.8263 0.9165 0.7393", "Be": "0.1720 0.4070 0.2209; 0.3358 0.0092 0.9416; 0.3386 0.0110 0.5014; 0.3340 0.1693 0.7131; 0.4998 0.4118 0.7277; 0.3464 0.6601 0.7212; 0.6663 0.9904 0.9642; 0.8268 0.7587 0.9605", "Zr": "0.0022 0.5004 0.9678; 0.1679 0.7610 0.9508; 0.1702 0.7622 0.4884; 0.4986 0.2369 0.9622; 0.3349 0.6608 0.2161; 0.3369 0.4916 0.4904; 0.8326 0.4085 0.2285; 0.6708 0.6738 0.2145", "N": "0.0006 0.0028 0.2061; 0.1636 0.2621 0.2214; 0.9974 0.1661 0.4765; 0.1557 0.4068 0.4977; 0.9949 0.9995 0.7343; 0.1793 0.2405 0.7222; 0.9994 0.1702 0.9650; 0.1812 0.4121 0.9449; 0.0205 0.4980 0.2091; 0.1622 0.7602 0.2194; 0.9964 0.6606 0.4759; 0.1739 0.9375 0.4872; 0.9943 0.4978 0.7323; 0.1812 0.7411 0.7198; 0.9790 0.6816 0.9649; 0.1771 0.9329 0.9539; 0.3291 0.0029 0.2187; 0.5018 0.2415 0.2141; 0.3342 0.1593 0.4620; 0.5106 0.4059 0.4592; 0.3368 0.0217 0.7234; 0.4891 0.2583 0.7302; 0.3273 0.1513 0.9835; 0.5031 0.4213 0.9843; 0.3184 0.4811 0.2284; 0.5002 0.7653 0.2167; 0.3442 0.6700 0.4533; 0.4827 0.9254 0.4817; 0.3515 0.5065 0.7140; 0.4887 0.7451 0.7257; 0.3439 0.6651 0.9862; 0.5023 0.9290 0.9573; 0.6650 0.9928 0.2417; 0.8306 0.2350 0.2225; 0.6653 0.1650 0.4779; 0.8314 0.4159 0.4660; 0.6657 0.9979 0.6999; 0.8305 0.2497 0.7213; 0.6738 0.1395 0.9648; 0.8230 0.4086 0.9811; 0.6549 0.4958 0.2220; 0.8478 0.7561 0.2383; 0.6606 0.6674 0.4671; 0.8362 0.9173 0.4704; 0.6553 0.4944 0.7227; 0.8287 0.7488 0.7050; 0.6782 0.6749 0.9734; 0.8200 0.9089 0.9697"}}, "run_times": ["one route's r²SCAN+rVV10 relaxations and elastic bands in our DFT code, with starts and steps from PET-MAD (96 atoms): 1,188 s on 8 vCPUs (AMD EPYC 9755).", "a search for paths with PET-MAD, and its r²SCAN+rVV10 saddles in our DFT code, 2 runs (96 atoms): 3,297 to 7,401 s each on 16 vCPUs (AMD EPYC 9755).", "r²SCAN+rVV10 single points in our DFT code, with a search for lower electronic states and Bader charges (96 atoms): 954 s on 8 vCPUs (AMD EPYC 9755).", "the phases, bands and saddle relaxed again in r²SCAN, in our DFT code, with steps from PET-MAD (96 atoms): 982 s on 8 vCPUs (AMD EPYC 9755).", "r²SCAN single points in our DFT code, with a search for lower electronic states (96 atoms): 325 s on 8 vCPUs (AMD EPYC 9755).", "the phases, bands and saddle relaxed again in PBEsol, in our DFT code, with steps from PET-MAD (96 atoms): 505 s on 8 vCPUs (AMD EPYC 9755).", "PBEsol single points in our DFT code, with a search for lower electronic states (96 atoms): 90 s on 8 vCPUs (AMD EPYC 9755).", "the phases, bands and saddle relaxed again in LDA, in our DFT code, with steps from PET-MAD (96 atoms): 575 s on 8 vCPUs (AMD EPYC 9755).", "LDA single points in our DFT code, with a search for lower electronic states (96 atoms): 90 s on 8 vCPUs (AMD EPYC 9755).", "HSE06 single points in our DFT code, with a search for lower electronic states (96 atoms): 40 s on one H100.", "r²SCAN+rVV10 single points in our DFT code, with a search for lower electronic states and Berry phases (96 atoms): 712 s on 8 vCPUs (Intel Xeon 6975P-C).", "r²SCAN single points in our DFT code, with a search for lower electronic states and Berry phases (96 atoms): 543 s on 8 vCPUs (AMD EPYC 9755).", "PBEsol single points in our DFT code, with a search for lower electronic states and Berry phases (96 atoms): 126 s on 8 vCPUs (AMD EPYC 9755).", "LDA single points in our DFT code, with a search for lower electronic states and Berry phases (96 atoms): 153 s on 8 vCPUs (AMD EPYC 9755)."]}